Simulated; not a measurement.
{"formula": "YCr4Fe8", "space_group": "I4/mmm", "property": "relaxed structure and formation energy", "method": {"name": "r²SCAN", "program": "dft", "known_error": "On magnetic metals in our tests, it missed measured formation enthalpies by 0.08 eV per atom and volumes by 2% on average. Its competing phases and elements may have used any of our builds. Put on one zero, their energies agreed within 0.13 meV per atom in nine of ten, but about one magnetic run in fifty ended in another state."}, "notes": ["A learned potential took the relaxation's first steps, and DFT finished it. No distortion of lower symmetry was looked for, except any that an order of spins or orbitals brings, so the crystal may be unstable against one.", "The hull is built from a list of measured and predicted phases of these elements, in the same method. Most of those were relaxed by a learned potential and then loosely by DFT, which in a few left the potential's cell as it was.", "In our tests the cohesive energies of 22 transition metals missed by 0.4 eV per atom on average, and a compound carries its elements' errors in proportion.", "The states at the Fermi level are averaged over about 0.1 eV.", "A label such as Fe1 counts that element's sites, in the structure's order.", "Our list of phases has no other structure of this formula, so none was compared.", "The relaxed crystal is itself among the listed phases, one from the Materials Project.", "r²SCAN puts the magnetic metals Cr, Fe and Co too low in energy beside many of their compounds, so one that has been made can seem unstable, most of all where that element is among its competing phases. In our tests, the formation energies of CoSb, Co₂P, Zr₂Co, HfCo₂, FeGe, FeSi and Cr₃Si lay about 0.1 to 0.2 eV per atom above measured ones, but those of Pt's alloys with Cr or Fe (CrPt₃, FePt, FePt₃ and Fe₃Pt) lay about as far below.", "r²SCAN can give a metal moments that are too large, or that the real one lacks, and can choose the wrong order."], "values": {"formation_energy_eV_per_atom": 0.191, "energy_above_hull_meV_per_atom": 197, "cohesive_energy_eV_per_atom": 4.07, "band_gap_eV": 0.0, "states_at_fermi_level_per_eV_per_atom": 0.74, "unenhanced_sommerfeld_coefficient_mJ_per_K2_per_mol_of_atoms": 1.74, "density_g_per_cm3": 7.34, "volume_Å3_per_atom": 12.94, "magnetic_order": "ferrimagnetic", "kind_of_order_is_decided_in_this_method": true, "net_moment_μB_per_formula_unit": 15.42, "dimensions_of_bonding": 3, "is_polar": false, "nearest_neighbours_Å": {"Cr–Cr": 2.12, "Fe–Fe": 2.35, "Y–Fe": 3.03}, "neighbours": {"Y": "16 Fe (8 at 3.03 and 8 at 3.21 Å) and 4 Cr at 3.17 Å", "Cr": "5 Cr (1 at 2.12 and 4 at 2.79 Å), 8 Fe (2 at 2.56, 4 at 2.64 and 2 at 2.67 Å) and 1 Y at 3.17 Å", "Fe1": "6 Fe (2 at 2.35 and 4 at 2.43 Å), 4 Cr at 2.64 Å and 2 Y at 3.21 Å [icosahedron]", "Fe2": "6 Fe (4 at 2.43 and 2 at 2.69 Å), 4 Cr (2 at 2.56 and 2 at 2.67 Å) and 2 Y at 3.03 Å [distorted icosahedron]"}, "lowest_mixture_of_other_formulas": [{"formula": "Y6Fe23", "space_group": "Fm-3m", "share_of_atoms": 0.372, "formation_energy_eV_per_atom": -0.017, "structure_is_from": "the Materials Project"}, {"formula": "Fe", "share_of_atoms": 0.321}, {"formula": "Cr", "share_of_atoms": 0.308}], "energy_above_that_mixture_meV_per_atom": 197, "lower_form_from_the_search_of_magnetic_orders": {"space_group": "Fmm2", "cell": {"a": 4.828, "b": 12.062, "c": 12.055}, "sites": [["Y", "4a", 0, 0, 0], ["Cr", "8c", 0, 0.1784, 0.1897], ["Cr", "8c", 0, 0.187, 0.8253], ["Fe", "8b", 0.25, 0.25, 0.0067], ["Fe", "8c", 0, 0.1048, 0.6146], ["Fe", "8c", 0, 0.1087, 0.4032], ["Fe", "8d", 0.2461, 0, 0.7596]]}}, "structure": {"cell": {"a": 8.457, "c": 4.706}, "sites": [["Y", "2a", 0, 0, 0], ["Cr", "8i", 0.3745, 0, 0], ["Fe", "8f", 0.25, 0.25, 0.25], ["Fe", "8j", 0.2751, 0.5, 0]], "relaxed_in": "r²SCAN", "before_relaxation": {"source": "a calculated one from the Materials Project", "space_group": "I4/mmm", "cell": {"a": 8.325, "c": 4.713}, "sites": [["Y", "2a", 0, 0, 0], ["Cr", "8i", 0.3681, 0, 0], ["Fe", "8f", 0.25, 0.25, 0.25], ["Fe", "8j", 0.273, 0.5, 0]]}}, "notes_on_the_results": {"notes": ["The search of magnetic orders also led to another form, with space group Fmm2 and 13.50 Å³ per atom, which is 39 meV per atom lower, and which the energy above the hull doesn't count. That form is ferrimagnetic, with moments of up to 2.78 μB within atomic spheres.", "Neighbours in that form: Y has 16 Fe at 2.98 to 3.36 Å and 4 Cr (2 at 3.09 and 2 at 3.14 Å). Cr1 has 5 Cr (1 at 2.30, 2 at 2.92 and 2 at 2.97 Å), 8 Fe at 2.62 to 2.77 Å and 1 Y at 3.14 Å. Cr2 has 5 Cr (1 at 2.30, 2 at 2.85 and 2 at 2.92 Å), 8 Fe at 2.61 to 2.76 Å and 1 Y at 3.09 Å. Fe1 and Fe4 have 6 Fe at 2.38 to 2.49 Å, 4 Cr at 2.61 to 2.67 Å and 2 Y at 3.13 to 3.36 Å [icosahedron]. Fe2 and Fe3 have 6 Fe at 2.43 to 2.62 Å, 4 Cr at 2.64 to 2.77 Å and 2 Y at 2.98 to 3.05 Å [distorted icosahedron].", "The other values and the later notes are of the crystal, and not of that form.", "The formation energy is relative to hcp Y (ferromagnetic in r²SCAN, unlike the real metal; the moments lower that metal by about 40 meV per Y atom), antiferromagnetic bcc Cr and ferromagnetic bcc Fe."]}, "run_times": {"relaxation_and_ground_state": ["The learned potential PET-OMat, first guess at the structure, which DFT may not use (13 atoms): 15 s on 4 vCPUs (AMD EPYC).", "r²SCAN single point, 2 runs (13 atoms, spin-polarised): 40 s (81 k-points) and 58 s (320 k-points, light settings) on 4 vCPUs (AMD EPYC).", "r²SCAN single point, 2 runs (13 atoms, spin-polarised, light settings): 69 s (320 k-points) and 1.9 min (256 k-points) on 16 vCPUs (AMD EPYC).", "r²SCAN relaxation, 6 runs (spin-polarised): from 20 s (13 atoms, 256 k-points, 7 steps) to 99 s (26 atoms, 128 k-points, 14 steps) on 16 vCPUs (AMD EPYC), summing to 5.8 min.", "r²SCAN single point, 9 runs (13 atoms): from 15 s (320 k-points, light settings) to 33 s (256 k-points, spin-polarised, light settings) on 4 vCPUs (AMD EPYC), summing to 3.9 min.", "r²SCAN single point, 20 runs (spin-polarised): from 17 s (13 atoms, 320 k-points, light settings) to 90 s (13 atoms, 500 k-points) on 16 vCPUs (AMD EPYC), summing to 12 min.", "r²SCAN single point, with its SCF unconverged (13 atoms, 256 k-points, spin-polarised, light settings): 3.8 min on 4 vCPUs (AMD EPYC).", "r²SCAN single point with band energies (13 atoms, 648 k-points, bands at 140 k-points, spin-polarised): 31 s on 16 vCPUs (AMD EPYC).", "Together these used 6.3 vCPU-hours."]}}